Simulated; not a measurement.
{"formula": "Sc4Mo2Al3C3", "space_group": "C2/c", "property": "electric field gradients and quadrupole couplings", "method": {"name": "r²SCAN", "program": "dft", "known_error": "In our tests on 74 crystals, 83 quadrupole couplings of various elements lay typically 10% from the measured ones, and within 25% four times in five, though small ones can be far off."}, "notes": ["The gradients are for atoms at rest. Vzz is the tensor's principal value of largest size. A coupling is the size of eQVzz/h, for the isotope's tabulated quadrupole moment Q (Stone, IAEA, INDC(NDS)-0833, 2021). A site's number counts its element's sites in the structure's order."], "caution": "Some of these results are doubtful; see the notes after them.", "structure": {"cell": {"a": 9.613, "b": 5.598, "c": 14.232, "beta": 103.43}, "sites": [["Sc", "8f", 0.1143, 0.0739, 0.0919], ["Sc", "8f", 0.2144, 0.0891, 0.4079], ["Mo", "8f", 0.0618, 0.4128, 0.9255], ["Al", "4e", 0, 0.859, 0.25], ["Al", "8f", 0.1389, 0.4444, 0.2482], ["C", "4c", 0.25, 0.25, 0], ["C", "8f", 0.0791, 0.2623, 0.5]], "relaxed_in": "r²SCAN", "starting_structure": "a calculated one from the Open Quantum Materials Database"}, "values": {"sites": {"Sc1": {"Vzz_1e21_V_per_m2": 1.42, "asymmetry": 0.55, "isotope": "45Sc", "quadrupole_coupling_size_MHz": 7.53, "highest_NQR_line_MHz": 1.56}, "Sc2": {"Vzz_1e21_V_per_m2": 1.23, "asymmetry": 0.59, "isotope": "45Sc", "quadrupole_coupling_size_MHz": 6.53, "highest_NQR_line_MHz": 1.35}, "Mo": {"Vzz_1e21_V_per_m2": 5.16, "asymmetry": 0.85, "isotope": "95Mo", "quadrupole_coupling_size_MHz": 2.74, "highest_NQR_line_MHz": 0.743}, "Al1": {"Vzz_1e21_V_per_m2": -4.53, "asymmetry": 0.65, "Vzz_axis": "at 89° to its shortest bond (to Al)", "isotope": "27Al", "quadrupole_coupling_size_MHz": 16.1, "highest_NQR_line_MHz": 4.51}, "Al2": {"Vzz_1e21_V_per_m2": -4.47, "asymmetry": 0.61, "Vzz_axis": "at 88° to its shortest bond (to Al)", "isotope": "27Al", "quadrupole_coupling_size_MHz": 15.9, "highest_NQR_line_MHz": 4.47}, "C1": {"Vzz_1e21_V_per_m2": -0.92, "asymmetry": 0.75}, "C2": {"Vzz_1e21_V_per_m2": -0.67, "asymmetry": 0.64}}}, "ground_state": {"method": "r²SCAN", "program": "dft", "energy_above_hull_meV_per_atom": 18, "magnetic_order": "none"}, "notes_on_the_results": {"notes": ["By Löwdin's projections, Al1's p orbital along the axis of Vzz holds 1.03 electrons, and the two across it 0.69 each on average; Al2's p orbital along the axis of Vzz holds 1.03 electrons, and the two across it 0.68 each on average. These counts move charge from anions to cations, so they compare only between sites with like neighbours, and to about 0.03 electron. In our tests such counts followed large changes of a gradient, but not always those of about 10%.", "At Sc1, Sc2, Mo, C1 and C2, a coarser mesh of k-points may change the gradient by up to a quarter, or by 0.04 × 10²¹ V/m² where it is small.", "Where the asymmetry is near 1, Vzz's sign and axis say little."]}, "run_times": {"this_property": ["r²SCAN single point with electric field gradients, 2 runs (24 atoms): 27 s (243 k-points) and 42 s (576 k-points) on 16 vCPUs (Intel Xeon).", "r²SCAN single point (24 atoms, 243 k-points): 43 s on 16 vCPUs (Intel Xeon).", "Together these used 30 vCPU-minutes."]}}